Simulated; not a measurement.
{"property": "core-level binding energies and their shifts (XPS)", "surface": "bare AlN(10-10)", "species": "CoCp(CO)2 (dicarbonyl(cyclopentadienyl)cobalt), adsorbed whole. 1 of its C is bonded to 1 N of the surface; 2 of its O are each bonded to 1 Al of the surface; its Co is bonded to 1 Al of the surface.", "structure_from": "r²SCAN+rVV10 in our DFT code relaxed it, after a search with a learned potential. It's the lowest structure found in which the adsorbate stays whole, and its reactions, which may lead lower, weren't searched for. In that functional it lies at -3.56 eV from the clean slab and the free adsorbate.", "series": ["Core levels after adsorption of CoCp(CO)2 on the bare nonpolar faces of hexagonal semiconductors, changing the compound"], "slab": "The slab was cut from the bulk crystal, with 4 bilayers and a bare, relaxed back. The lowest 2 are held. Here its cell has 48 Al, 48 N, Co, 7 C, 5 H and 2 O in all, on 0.93 nm², which makes 1.08 of the added species per nm².", "definition": "A binding energy is the energy that takes one electron out of that atom's core shell, with the other electrons relaxed and the nuclei held, as in the main line of an X-ray photoelectron spectrum (XPS). It counts from the clean face's vacuum level, with the substrate's own lines held where they are on the clean face, as spectra are aligned in practice. A measured spectrum counts from the sample's Fermi level, and so lies several eV lower, so it's the distances between the lines here, the substrate's included, that compare with one. A shift is this line less the other, so that a positive one is a higher binding energy. Its initial-state part is the change in the depth of the shell's Kohn–Sham level without a hole, and its final-state part is the rest, which is negative where the hole is better screened. Satellites, multiplets and vibrations are left out.", "method": "Plane-wave PAW DFT in VASP 6.6.1, in r²SCAN, HSE06 and PBEsol, all on that one structure, with a cutoff of 450 eV, real-space projectors, Gaussian smearing of 0.05 eV, the Γ point, and the Coulomb kernel cut off across the vacuum. The PAW files are Al_GW, N_GW, Co, C, H and O. Each energy is the difference of two self-consistent total energies, with and without the hole (ΔSCF). The hole is spherical and has no spin, and the rest of the core is frozen. The runs have no spin. The electron leaves the slab. Our own classical correction turns the thin slab, with a hole in every cell, into a thick solid with one hole. It treats the hole as a charge in a layered dielectric (after Komsa and Pasquarello, Phys. Rev. Lett. 110, 095505, 2013), whose permittivity is the slab's own answer to a field in r²SCAN. With a hole the bands' fillings are held, with few or no empty bands, so VASP's warnings of too few bands and of their order are expected. The energy is minimised until a step gains under 3 meV, or for at most 16 steps (twice, if those still gain over 30), in PBEsol from the ground state's orbitals, and then in each other functional from the last one's. That aims at the state which grows out of the ground state, though where the hole pulls an empty level down, electrons can drift into it. Charges are Bader's, from critic2, and count the hole's own. They're only a rough guide to a shift, since a hole makes its atom's basin swell, and the border between two atoms of one element moves easily. So a species' gain of Bader electrons overstates what the hole draws from the slab, most of all where its atom is bonded to the surface. A bond here is a distance within about 0.4 Å of the sum of two covalent radii.", "scale": "The calculation gives only differences, so each functional is made to match one measured line of each element, which no shift depends on: Co 2p3/2 at 778.06 eV from the Fermi level in CoTe₂ (as given by Shelke et al., 2025), with HSE06 made to match r²SCAN on CoCp(CO)2 gas instead; O 1s at 539.9 eV in H2O gas (as given by Ozaki et al., 2016); C 1s at 290.84 eV in CH4 gas (as given by Wang and Chong, 2025); Al 2p3/2 at 72.7 eV from the Fermi level in aluminium (as given by Preobrajenski et al., 2021), with HSE06 made to match r²SCAN on AlCl3 gas instead; N 1s at 405.52 eV in NH3 gas (as given by Jana and Herbert, 2023). ", "known_errors": "Our lab check was on OH, water and small molecules on oxides, half of them on TiO₂. r²SCAN missed 14 measured shifts between two lines of one element in one sample by 0.30 eV on average, or 11% of their mean size (HSE06 by 0.31 eV and PBEsol by 0.29 eV), and by 1.1 at most, and had the right sign in 14 of the 14 of 0.2 eV or more. It missed 4 distances between lines of unlike elements by 0.34 eV on average, or 0.16% (HSE06 by 0.26 eV and PBEsol by 0.53 eV), and by 0.5 at most. That met our own marks. It had no case like this one, with such a species on this sort of substrate, so these values' errors may be larger. A transition metal's own line in a compound is less sure: r²SCAN missed 6 measured shifts of Ti, Cr, Fe and Co between gases by 0.45 eV on average, or 18% (HSE06 by 0.30 eV). The scale of Co and Al is set in a metallic crystal, and carries over to other materials less well. On such scales r²SCAN's binding energies of gases were off from measurements by -0.1 to +0.1 eV for Sn, -1.2 to -0.3 eV for Ti, -1.1 to -0.3 eV for Cr, +0.3 to +0.4 eV for Fe and +0.2 to +0.9 eV for Co (at most 0.3%), and no other element was tested. A distance between such a line and another element's has that error too, and shifts between like compounds should be surer. On the molecules by which we chose the PAW files, r²SCAN's shifts differed on average from those of all-electron PySCF, whose whole core relaxes, by 0.04 eV for Co (5%; 2 molecules; 0.17 eV in the final-state part alone), 0.03 eV for O (2%; 8 molecules; 0.05 eV in the final-state part alone), 0.05 eV for C (1%; 10 molecules; 0.03 eV in the final-state part alone), 0.15 eV for Al (6%; 6 molecules; 0.09 eV in the final-state part alone) and 0.04 eV for N (1%; 8 molecules; 0.02 eV in the final-state part alone). In tests on a few insulators and semiconductors, a line moved by 0.03 eV on average and 0.16 at most with the holes twice as far apart, at the same coverage (21 holes, in PBEsol); by 0.03 eV on average and 0.10 at most with a thicker slab (9 holes, in PBEsol); by 0.01 eV on average and 0.08 at most with a finer k-mesh (15 holes, in PBEsol); by 0.03 eV on average and 0.13 at most with a cutoff of 600 eV and exact projectors (9 holes, in r²SCAN). Between our thin slabs of one compound, the distance of the substrate's own lines from each other varies by up to about 0.4 eV (0.7 in SrTiO₃). No shift of a surface species from a free molecule was checked against measurements, and such a one also has the error of the face's vacuum level. The lines are for this coverage, and include the field of the species in the other cells. In three PBEsol tests outside metals, a quarter of the coverage moved a line by 0.14 to 0.37 eV, or 14 to 27% of the species' change to the vacuum level. A line also depends on its structure: bonds 0.02 Å shorter moved one molecule's Hf 4f by 0.22 eV.", "substrate": {"about": "Its own lines are of a hole on one atom near the clean slab's middle, which is only 4 Å under its outermost atoms, moved by their initial-state shifts to the mean of that element's atoms there.", "binding_energy_eV": {"Al 2p3/2": {"r²SCAN": 77.53, "HSE06": 77.4, "PBEsol": 77.48}, "N 1s": {"r²SCAN": 401.11, "HSE06": 401.12, "PBEsol": 401.35}}, "electronic_permittivity_in_the_slab's_middle_in_r²SCAN": 4.3, "change_of_the_vacuum_level_from_the_clean_face's_in_r²SCAN_eV": -0.62}, "lines": [{"line": "Co 2p3/2", "atom": "Co1", "which_is": "Co in CoCp(CO)2, bonded to 7 C, and to Al of the surface", "atoms_like_it_with_itself": 1, "bond_lengths_ang": {"C": "1.66 to 2.11", "surface Al": [2.73]}, "height_over_the_clean_face's_outermost_heavy_atom_ang": 2.3, "binding_energy_eV": {"r²SCAN": 785.62, "HSE06": 785.72, "PBEsol": 785.5}, "shifts": [{"from": "free CoCp(CO)2's Co bonded to 7 C", "eV": {"r²SCAN": -0.85, "HSE06": -0.76, "PBEsol": -0.93}, "initial-state_part_in_r²SCAN_eV": 0.71, "final-state_part_in_r²SCAN_eV": -1.56}], "in_r²SCAN": {"bader_charge_without_and_with_the_hole_e": [0.38, 0.31], "species'_gain_of_bader_electrons_with_the_hole": 0.31, "correction_for_the_hole's_images_already_included_eV": 3.71}}, {"line": "O 1s", "atom": "O2", "which_is": "O in CoCp(CO)2, bonded to C, and to Al of the surface", "atoms_like_it_with_itself": 1, "bond_lengths_ang": {"C": [1.3], "surface Al": [1.9]}, "height_over_the_clean_face's_outermost_heavy_atom_ang": 1.7, "binding_energy_eV": {"r²SCAN": 537.07, "HSE06": 537.04, "PBEsol": 537.14}, "shifts": [{"from": "free CoCp(CO)2's O bonded to C", "eV": {"r²SCAN": -1.95, "HSE06": -2.06, "PBEsol": -1.94}, "initial-state_part_in_r²SCAN_eV": -0.62, "final-state_part_in_r²SCAN_eV": -1.33}], "in_r²SCAN": {"bader_charge_without_and_with_the_hole_e": [-1.33, -0.79], "species'_gain_of_bader_electrons_with_the_hole": 0.3, "correction_for_the_hole's_images_already_included_eV": 3.67}}, {"line": "O 1s", "atom": "O3", "which_is": "O in CoCp(CO)2, bonded to C, and to Al of the surface", "atoms_like_it_with_itself": 1, "bond_lengths_ang": {"C": [1.19], "surface Al": [1.97]}, "height_over_the_clean_face's_outermost_heavy_atom_ang": 1.7, "binding_energy_eV": {"r²SCAN": 538.55, "HSE06": 538.54, "PBEsol": 538.55}, "shifts": [{"from": "free CoCp(CO)2's O bonded to C", "eV": {"r²SCAN": -0.48, "HSE06": -0.58, "PBEsol": -0.54}, "initial-state_part_in_r²SCAN_eV": 0.93, "final-state_part_in_r²SCAN_eV": -1.41}], "in_r²SCAN": {"bader_charge_without_and_with_the_hole_e": [-1.31, -0.8], "species'_gain_of_bader_electrons_with_the_hole": 0.24, "correction_for_the_hole's_images_already_included_eV": 3.73}}, {"line": "C 1s", "atom": "C4", "which_is": "C in CoCp(CO)2, bonded to O and Co, and to N of the surface", "atoms_like_it_with_itself": 1, "bond_lengths_ang": {"O": [1.3], "Co": [1.9], "surface N": [1.37]}, "height_over_the_clean_face's_outermost_heavy_atom_ang": 1.3, "doubt": "Its energy was slow to settle, probably as electrons drifted into a level that the hole pulls down. So every functional's value may include some or all of that transfer, and a measured line may be split, or lie higher. ", "binding_energy_eV": {"r²SCAN": 292.1, "HSE06": 292.38, "PBEsol": 292.13}, "shifts": [{"from": "free CoCp(CO)2's C bonded to O and Co", "eV": {"r²SCAN": -0.72, "HSE06": -0.84, "PBEsol": -0.74}, "initial-state_part_in_r²SCAN_eV": 1.07, "final-state_part_in_r²SCAN_eV": -1.79}], "in_r²SCAN": {"bader_charge_without_and_with_the_hole_e": [1.14, 0.14], "species'_gain_of_bader_electrons_with_the_hole": 0.89, "correction_for_the_hole's_images_already_included_eV": 3.65}}, {"line": "C 1s", "atom": "C5", "which_is": "C in CoCp(CO)2, bonded to O and Co", "atoms_like_it_with_itself": 1, "bond_lengths_ang": {"O": [1.19], "Co": [1.66]}, "height_over_the_clean_face's_outermost_heavy_atom_ang": 2.0, "rerun": "So r²SCAN and HSE06 were run again from r²SCAN's own ground state, which stops sooner, with less of that transfer, and those are the values here. Where a transfer is real, the first value may be the better one. PBEsol's correction for the images takes the new dipole too. At first r²SCAN gave 291.75 eV.", "doubt": "Its energy was slow to settle, probably as electrons drifted into a level that the hole pulls down. So every functional's value may include some or all of that transfer, and a measured line may be split, or lie higher. ", "binding_energy_eV": {"r²SCAN": 291.96, "HSE06": 292.34, "PBEsol": 291.96}, "shifts": [{"from": "free CoCp(CO)2's C bonded to O and Co", "eV": {"r²SCAN": -0.87, "HSE06": -0.89, "PBEsol": -0.92}, "initial-state_part_in_r²SCAN_eV": 1.01, "final-state_part_in_r²SCAN_eV": -1.88}], "in_r²SCAN": {"bader_charge_without_and_with_the_hole_e": [0.74, 0.14], "species'_gain_of_bader_electrons_with_the_hole": 0.3, "correction_for_the_hole's_images_already_included_eV": 3.78}}, {"line": "C 1s", "atom": "C6", "which_is": "C in CoCp(CO)2, bonded to H, 2 C and Co", "atoms_like_it_with_itself": 5, "bond_lengths_ang": {"H": [1.08], "C": [1.41, 1.43], "Co": [2.11]}, "height_over_the_clean_face's_outermost_heavy_atom_ang": 4.4, "binding_energy_eV": {"r²SCAN": 290.13, "HSE06": 290.16, "PBEsol": 290.17}, "shifts": [{"from": "free CoCp(CO)2's C bonded to H, 2 C and Co", "eV": {"r²SCAN": -0.78, "HSE06": -0.72, "PBEsol": -0.84}, "initial-state_part_in_r²SCAN_eV": 0.45, "final-state_part_in_r²SCAN_eV": -1.23}], "in_r²SCAN": {"bader_charge_without_and_with_the_hole_e": [-0.02, -1.21], "species'_gain_of_bader_electrons_with_the_hole": 0.25, "range_of_the_like_atoms'_initial-state_shifts_from_this_one_eV": [-0.08, 0.03], "correction_for_the_hole's_images_already_included_eV": 3.98}}, {"line": "Al 2p3/2", "atom": "Al7", "which_is": "surface Al bonded to 3 N, and to O of the species", "atoms_like_it_with_itself": 1, "bond_lengths_ang": {"N": [1.78, 1.87, 1.87], "species O": [1.97]}, "height_over_the_clean_face's_outermost_heavy_atom_ang": 0.0, "binding_energy_eV": {"r²SCAN": 78.1, "HSE06": 78.01, "PBEsol": 78.03}, "shifts": [{"from": "the substrate's own line", "eV": {"r²SCAN": 0.57, "HSE06": 0.61, "PBEsol": 0.54}, "initial-state_part_in_r²SCAN_eV": 0.42, "final-state_part_in_r²SCAN_eV": 0.15}], "in_r²SCAN": {"bader_charge_without_and_with_the_hole_e": [2.4, 2.7], "correction_for_the_hole's_images_already_included_eV": 3.48}}, {"line": "Al 2p3/2", "atom": "Al8", "which_is": "surface Al bonded to 3 N, and to O of the species", "atoms_like_it_with_itself": 1, "bond_lengths_ang": {"N": [1.83, 1.84, 1.94], "species O": [1.9]}, "height_over_the_clean_face's_outermost_heavy_atom_ang": 0.0, "binding_energy_eV": {"r²SCAN": 78.89, "HSE06": 78.8, "PBEsol": 78.74}, "shifts": [{"from": "the substrate's own line", "eV": {"r²SCAN": 1.35, "HSE06": 1.4, "PBEsol": 1.26}, "initial-state_part_in_r²SCAN_eV": 1.24, "final-state_part_in_r²SCAN_eV": 0.11}], "in_r²SCAN": {"bader_charge_without_and_with_the_hole_e": [2.41, 2.66], "correction_for_the_hole's_images_already_included_eV": 3.5}}, {"line": "N 1s", "atom": "N9", "which_is": "surface N bonded to 3 Al, and to C of the species", "atoms_like_it_with_itself": 1, "bond_lengths_ang": {"Al": [1.91, 1.91, 1.94], "species C": [1.37]}, "height_over_the_clean_face's_outermost_heavy_atom_ang": -0.1, "binding_energy_eV": {"r²SCAN": 402.51, "HSE06": 402.53, "PBEsol": 402.69}, "shifts": [{"from": "the substrate's own line", "eV": {"r²SCAN": 1.4, "HSE06": 1.41, "PBEsol": 1.34}, "initial-state_part_in_r²SCAN_eV": 1.1, "final-state_part_in_r²SCAN_eV": 0.3}], "in_r²SCAN": {"bader_charge_without_and_with_the_hole_e": [-1.96, -1.57], "correction_for_the_hole's_images_already_included_eV": 3.55}}, {"line": "Al 2p3/2", "atom": "Al10", "which_is": "surface Al bonded to 3 N, and to Co of the species", "atoms_like_it_with_itself": 1, "bond_lengths_ang": {"N": [1.81, 1.89, 1.9], "species Co": [2.73]}, "height_over_the_clean_face's_outermost_heavy_atom_ang": 0.0, "binding_energy_eV": {"r²SCAN": 77.79, "HSE06": 77.77, "PBEsol": 77.77}, "shifts": [{"from": "the substrate's own line", "eV": {"r²SCAN": 0.26, "HSE06": 0.37, "PBEsol": 0.29}, "initial-state_part_in_r²SCAN_eV": 0.46, "final-state_part_in_r²SCAN_eV": -0.2}], "in_r²SCAN": {"bader_charge_without_and_with_the_hole_e": [2.31, 2.22], "correction_for_the_hole's_images_already_included_eV": 3.54}}], "agreement_of_the_functionals": {"shifts_whose_sign_they_agree_on": 10, "shifts_whose_sign_they_disagree_on": 0, "their_mean_span": "0.11 eV, or 12% of the shifts' mean size"}, "clean_face's_top_atoms'_binding_energies_in_r²SCAN_eV": ["N bonded to 3 Al, 0.0 Å deep: 400.17", "Al bonded to 3 N, 0.2 Å deep: 78.31", "Al bonded to 4 N, 0.8 Å deep: 77.14", "N bonded to 4 Al, 0.8 Å deep: 401.69"], "structure": {"about": "In Å, with z along the outward normal. The atoms with lines are numbered, and the rest of the species and the slab's nearest atoms follow.", "cell_ang": [[10.556, 0.0, 0.0], [-4.685, 8.773, 0.0], [0.0, 0.0, 24.0]], "atoms": ["Co1 0.00 0.00 0.00", "O2 1.29 -2.50 -0.55", "O3 1.96 2.00 -0.54", "C4 0.74 -1.42 -1.02", "C5 1.17 1.13 -0.34", "C6 -0.39 -0.08 2.07", "Al7 1.93 2.82 -2.34", "Al8 1.63 -3.15 -2.29", "N9 0.73 -1.44 -2.39", "Al10 -0.75 1.32 -2.26", "C -0.77 -1.29 1.45", "C -1.13 0.98 1.44", "C -1.99 0.41 0.46", "C -1.76 -0.99 0.45", "H -0.35 -2.26 1.64", "H 0.36 0.04 2.83", "H -1.04 2.03 1.66", "H -2.71 0.97 -0.13", "H -2.21 -1.73 -0.21", "N 1.12 4.40 -2.29", "N -1.61 2.91 -2.27", "N 3.25 -2.95 -3.12", "N 0.54 -4.39 -3.11", "N 0.91 1.49 -3.16", "N 3.64 2.92 -3.10", "N -1.81 0.02 -3.14", "Al -1.01 -1.67 -3.16", "Al 1.86 -0.12 -3.19", "N -1.99 -2.92 -2.30", "Al -3.54 -0.07 -2.53", "N -4.36 1.46 -2.28", "Al -0.51 4.14 -3.05", "Al 2.21 5.62 -3.06", "Al -3.24 2.70 -3.05", "N 2.08 -0.72 -4.96", "N -0.64 -2.17 -4.94", "Al 0.61 2.03 -4.95", "Al 3.35 3.46 -4.95", "N 3.45 -0.04 -2.32", "Al 2.97 -2.40 -4.96", "Al 0.25 -3.85 -4.95", "Al 4.29 -1.58 -2.51", "Al -2.10 0.58 -4.96"]}, "run_times": ["the ground state of a slab in VASP, in PBEsol and then r²SCAN and then HSE06, with its answer to a field (111 atoms): 822 s on 16 vCPUs (AMD EPYC).", "a core hole of a slab in VASP, in PBEsol and then r²SCAN and then HSE06, 10 runs (111 atoms): 486 to 926 s each on 16 vCPUs (AMD EPYC, Intel Xeon).", "a core hole of a slab in VASP, in r²SCAN and then HSE06 (111 atoms): 709 s on 16 vCPUs (AMD EPYC)."]}